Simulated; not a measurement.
{"formula": "Ca4Nb2O9", "space_group": "P2_1/c", "property": "relaxed structure and formation energy", "method": {"name": "r²SCAN", "program": "dft", "known_error": "On oxides and halides in our tests, it missed measured formation enthalpies by 0.07 eV per atom and volumes by 1% on average. Its competing phases and elements may have used any of our builds. Put on one zero, their energies agreed within 0.13 meV per atom in nine of ten, but about one magnetic run in fifty ended in another state."}, "notes": ["A learned potential took the relaxation's first steps, and DFT finished it. No distortion of lower symmetry was looked for, except any that an order of spins or orbitals brings, so the crystal may be unstable against one.", "The hull is built from a list of measured and predicted phases of these elements, in the same method. Most of those were relaxed by a learned potential and then loosely by DFT, which in a few left the potential's cell as it was.", "In our tests the cohesive energies of 22 transition metals missed by 0.4 eV per atom on average, and a compound carries its elements' errors in proportion.", "A label such as Ca1 counts that element's sites, in the structure's order.", "A crystal with this formula and space group has been made, but this one began from another, predicted structure, and needn't have the same arrangement of atoms.", "The formation energy is relative to fcc Ca, bcc Nb and O₂ molecules.", "The relaxed crystal is itself among the listed phases, one from the Materials Project.", "In a wide-gap oxide of Ti, V, Nb, Ta, Mo or W, the gap in r²SCAN is typically 0 to 15% below the measured edge of absorption, by our tests."], "values": {"formation_energy_eV_per_atom": -3.228, "energy_above_hull_meV_per_atom": 15, "cohesive_energy_eV_per_atom": 6.35, "band_gap_eV": 3.57, "gap_is_direct": false, "least_direct_gap_eV": 3.61, "density_g_per_cm3": 4.25, "volume_Å3_per_atom": 12.75, "magnetic_order": "none", "dimensions_of_bonding": 3, "is_polar": false, "nearest_neighbours_Å": {"Nb–O": 1.89, "Ca–O": 2.25}, "neighbours": {"Ca1 and Ca3": "8 O at 2.26 to 2.87 Å [more O from 3.17 Å]", "Ca2": "6 O at 2.25 to 2.31 Å [CaO₆ octahedron, angles 84 to 98°]", "Ca4": "8 O at 2.30 to 2.89 Å [1 more O at 3.30 Å]", "Nb1 and Nb2": "6 O at 1.95 to 2.09 Å [NbO₆ octahedron, angles 87 to 93°]", "Nb3": "6 O at 1.89 to 2.29 Å [NbO₆ octahedron, uneven bonds, angles 80 to 97°]", "O1, O3 and O5": "1 Nb at 1.89 to 1.96 Å and 4 Ca (2 at 2.25 to 2.34 and 2 at 2.60 to 2.89 Å)", "O2 and O8": "1 Nb at 1.93 to 1.96 Å and 3 Ca at 2.26 to 2.41 Å", "O4": "1 Nb at 1.89 Å and 4 Ca at 2.29 to 2.84 Å", "O6": "2 Nb at 2.03 and 2.09 Å (148° apart) and 2 Ca at 2.33 and 2.46 Å", "O7": "2 Nb at 2.00 and 2.29 Å and 3 Ca (1 at 2.40, 1 at 2.56 and 1 at 2.85 Å)", "O9": "2 Nb at 2.00 and 2.17 Å (145° apart) and 3 Ca (1 at 2.40, 1 at 2.64 and 1 at 2.87 Å)"}, "shortest_distances_of_other_pairs_Å": {"Ca–Ca": 3.15, "Ca–Nb": 3.24, "Nb–Nb": 3.96}, "lowest_mixture_of_other_formulas": [{"formula": "Ca2Nb2O7", "space_group": "P2_1", "share_of_atoms": 0.733, "formation_energy_eV_per_atom": -3.2, "structure_is_from": "the Materials Project"}, {"formula": "CaO", "space_group": "Fm-3m", "share_of_atoms": 0.267, "formation_energy_eV_per_atom": -3.219, "structure_is_from": "the Materials Project"}], "energy_above_that_mixture_meV_per_atom": -23}, "structure": {"cell": {"a": 7.925, "b": 5.793, "c": 18.387, "beta": 114.97}, "sites": [["Ca", "4e", 0.0777, 0.0687, 0.8338], ["Ca", "4e", 0.1596, 0.005, 0.6656], ["Ca", "4e", 0.2581, 0.5549, 0.0106], ["Ca", "4e", 0.4111, 0.0519, 0.1636], ["Nb", "2a", 0, 0, 0], ["Nb", "2b", 0.5, 0, 0], ["Nb", "4e", 0.3196, 0.517, 0.8308], ["O", "4e", 0.1066, 0.2122, 0.5549], ["O", "4e", 0.1531, 0.0483, 0.3804], ["O", "4e", 0.1466, 0.6665, 0.6001], ["O", "4e", 0.1834, 0.1751, 0.2421], ["O", "4e", 0.207, 0.7058, 0.2793], ["O", "4e", 0.2226, 0.5375, 0.4683], ["O", "4e", 0.4602, 0.1962, 0.9048], ["O", "4e", 0.4679, 0.0444, 0.6969], ["O", "4e", 0.4904, 0.7167, 0.9363]], "relaxed_in": "r²SCAN", "before_relaxation": {"source": "a calculated one from the Materials Project", "space_group": "P2_1/c", "cell": {"a": 8.026, "b": 5.849, "c": 18.606, "beta": 115.11}, "sites": [["Ca", "4e", 0.0778, 0.0649, 0.8321], ["Ca", "4e", 0.1629, 0.0003, 0.6654], ["Ca", "4e", 0.257, 0.5511, 0.0071], ["Ca", "4e", 0.4068, 0.0554, 0.1623], ["Nb", "2a", 0, 0, 0], ["Nb", "2b", 0.5, 0, 0], ["Nb", "4e", 0.3205, 0.513, 0.83], ["O", "4e", 0.1132, 0.2128, 0.556], ["O", "4e", 0.1489, 0.0543, 0.3778], ["O", "4e", 0.1508, 0.6702, 0.5988], ["O", "4e", 0.1836, 0.1779, 0.2402], ["O", "4e", 0.2054, 0.7083, 0.279], ["O", "4e", 0.2205, 0.5388, 0.4662], ["O", "4e", 0.4616, 0.1951, 0.9043], ["O", "4e", 0.4704, 0.0465, 0.6994], ["O", "4e", 0.4906, 0.7129, 0.937]]}}, "notes_on_the_results": {"notes": ["Through their 8 O, Ca1 and Ca4 each share faces with 1 Ca and 1 Nb, edges with 5 Ca and 3 Nb, and corners with 7 Ca and 1 Nb. Through its 6 O, Ca2 shares faces with 2 Ca, edges with 4 Ca, and corners with 2 Ca (Ca–O–Ca 107 to 112°) and 6 Nb. Through its 8 O, Ca3 shares faces with 2 Nb, edges with 6 Ca and 2 Nb, and corners with 6 Ca and 2 Nb. Through their 6 O, Nb1 and Nb3 each share faces with 2 Ca, edges with 4 Ca, and corners with 6 Ca and 2 Nb (Nb–O–Nb 145 to 148°). Through its 6 O, Nb2 shares faces with 2 Ca, edges with 4 Ca, and corners with 2 Ca and 6 Nb (Nb–O–Nb 145 to 148°).", "The crystal lies 15 meV per atom above another structure of this formula, one from the Materials Project in space group P2_1/c too but with its atoms arranged differently. That structure has a formation energy of −3.243 eV per atom and 12.8 Å³ per atom, and is listed with 60 atoms in its primitive cell. On its own mesh of k-points, that structure's gap is 3.9 eV in r²SCAN.", "No moments survive from a start with parallel spins.", "The band gap is indirect, from a point near k = (0.1, 0.24, −0.15) to Γ. At their nearest, the two edges' k-points lie 0.27 Å⁻¹ apart. The least direct gap lies at Γ. Here k is in the reciprocal axes of the conventional cell."]}, "run_times": {"relaxation_and_ground_state": ["The learned potential PET-MAD, first guess at the structure, which DFT may not use (60 atoms): 21 s on 4 vCPUs (AMD EPYC).", "r²SCAN single point, 2 runs (60 atoms): 15 s (12 k-points, spin-polarised) and 26 s (60 k-points) on 16 vCPUs (AMD EPYC).", "r²SCAN relaxation (60 atoms, 12 k-points, 5 steps): 18 s on 16 vCPUs (AMD EPYC).", "r²SCAN single point with band energies, 3 runs (60 atoms, 12 k-points): from 28 s (bands at 27 k-points) to 35 s (bands at 38 k-points) on 16 vCPUs (AMD EPYC), summing to 96 s.", "Together these used 43 vCPU-minutes."]}}